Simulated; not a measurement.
{"formula": "Rb3PrBi2Se6", "space_group": "C2/m", "property": "band gap", "method": {"name": "HSE06, without phonons or spin–orbit coupling, but for the values that name the coupling", "program": "Our DFT code (and our DFT code for the ground state's spin–orbit coupling)", "known_error": "In our tests on 56 compounds of Tl, Pb or Bi, HSE06 without spin–orbit coupling missed the measured gap by 0.5 eV on average, and was usually too wide."}, "notes": ["Real 4f levels can lie within the gap, and absorb light below it.", "In our tests on 16 gaps under 4 eV, HSE06 with the coupling was 0.2 eV narrower than measured on average, and it can be 1 eV narrower in an ionic crystal.", "Coordinates of k are in the reciprocal axes of the conventional cell.", "The remaining notes are on the crystal's structure and ground state.", "Pr is calculated as trivalent, with its 4f electrons held in the core, so their moment and levels are left out. Its PAW file is pslibrary's, regenerated with an added f projector that was set by agreement with VASP."], "values": {"band_gap_eV": 2.58, "gap_type": "indirect", "valence_top_at": "zone-boundary point k = (0, 1, 0.5)", "conduction_bottom_at": "zone-boundary point k = (0, 0, 0.5)", "least_direct_gap_eV": 2.62, "least_direct_gap_at": "zone-boundary point k = (0, 0, 0.5)", "band_gap_with_spin_orbit_eV": 2.0, "least_direct_gap_with_spin_orbit_eV": 2.04}, "structure": {"cell": {"a": 7.482, "b": 12.961, "c": 8.308, "beta": 107.48}, "sites": [["Rb", "2a", 0, 0, 0], ["Rb", "4g", 0, 0.3334, 0], ["Pr", "2d", 0, 0.5, 0.5], ["Bi", "4h", 0, 0.1667, 0.5], ["Se", "4i", 0.2315, 0, 0.7049], ["Se", "8j", 0.2368, 0.3316, 0.7051]], "relaxed_in": "r²SCAN+rVV10", "starting_structure": "a calculated one from the Alexandria database"}, "ground_state": {"method": "r²SCAN+rVV10", "program": "Our DFT code, and our DFT code for spin–orbit coupling", "energy_above_hull_meV_per_atom": 1, "band_gap_eV": 2.29, "band_gap_with_spin_orbit_eV": 1.71, "magnetic_order_without_4f_moments": "none"}, "notes_on_the_results": {"notes": ["The gap with spin–orbit coupling is HSE06's, less the 0.58 eV that the coupling takes from the gap in r²SCAN+rVV10 on this structure. That is only an estimate. The least direct gap with it is estimated in the same way. HSE06 itself wasn't run with the coupling, which the build that ran it can't add with 4f electrons in the core.", "The remaining notes are on the crystal's structure and ground state.", "The earlier builds can't add it with PAW files that hold 4f electrons in the core. The two runs' gaps are 1.71 eV with the coupling and 2.29 eV without it, and the gap that is given adds that change to the ground state's own."]}, "run_times": {"this_property": ["Our DFT code, HSE06 single point with band energies (12 atoms, 3×3×3 k-mesh, bands at 6 k-points): 3.3 min on 16 vCPUs (Intel Xeon)."]}}